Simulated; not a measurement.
{"material": "amorphous SiO₂/largely crystalline HfO₂ with an oxide layer of 75% V and 25% Ca", "family": "dipole layers between amorphous silica and largely crystalline hafnia", "design": {"dopant": "Ca", "codopant": "V", "share": 75}, "added_cations_1e14_per_cm2": {"Ca": 1.81, "V": 5.44}, "method": "Learned potentials made this structure. NEP89 quenched the two films, and PET-MAD relaxed them, and then, with every mass set to 25 u, melted the middle of the stack at 5000 K, held it at 3200 K for 4.5 ps, cooled it to 1400 K in 9 ps and then to 100 K, and relaxed it. r²SCAN at 500 eV (PAW, Γ point, dipole correction) then relaxed it for up to 12 steps, towards 0.12 eV/Å. Atoms tagged 0 stayed where the potentials put them, and those tagged 2 moved as one body. The undoped stacks' and crystalline oxides' values were calculated beforehand in the DFT code, with the same PAW files. A threshold shift is the vacuum step of a blank, which is the same stack with a layer of HfO₂, less this stack's.", "check_against_measurements": "This method missed its check: for six elements, differences between mean shifts were 0.32 V off, where 0.25 was allowed and predicting no change gives 0.44. That supports a large change's direction, and not its size. The other quantities are unchecked. No measured shift was compared for Ca. No measured shift was compared for V.", "limits": "There is no silicon channel, gate metal or fixed charge, and the layer was put at the interface by hand. The potentials have no explicit long-range electrostatics. PET-MAD's energies favour large dipoles more than r²SCAN's do, so it probably exaggerates differences between layers. The slab's free faces can set its gap. The melt's height is fixed by an assumed volume for each oxide, which the added thickness mostly repeats.", "note": "This is one small glass. Its step scatters from glass to glass by 0.6 to 1.2 V, depending on the layer, so only the mean of many is a prediction. A state's shares are as the DFT code divides it among the atoms, and another division would give other shares.", "zero_of_the_shifts": "The blank only adds HfO₂ to HfO₂, which should shift nothing, yet its vacuum step lies 0.26 ± 0.05 V from that of the stack with no layer, for an unknown cause. So the zero of these shifts is unsure by about that much, and those from the blank were mostly more negative than the measured ones.", "threshold_shift_of_all_cells_V": {"mean": -0.392, "standard_error": 0.072, "cells": 125, "mean_from_the_stack_with_no_layer": -0.116}, "r2SCAN": {"vacuum_step_hafnia_less_silica_eV": -0.859, "slab_gap_eV": 1.674, "highest_filled_state_shares": {"O": 0.94, "Si": 0.0, "Hf": 0.06, "V": 0.01, "Ca": 0.0}, "lowest_empty_state_shares": {"O": 0.24, "Si": 0.0, "Hf": 0.02, "V": 0.74, "Ca": 0.0}, "threshold_shift_V": -0.801, "largest_force_left_eV_per_angstrom": 0.078, "dopants": {"Ca": {"effective_coordination_number": 5.51, "oxygen_bond_angstrom": 2.4, "share_of_its_oxygens_on_Si": 0.33, "share_of_its_oxygens_on_Hf": 0.25}, "V": {"effective_coordination_number": 3.76, "oxygen_bond_angstrom": 1.718, "share_of_its_oxygens_on_Si": 0.04, "share_of_its_oxygens_on_Hf": 0.71}}, "Si_O_Si_bridges": 47, "oxygens_on_one_Si": 2, "O_O_bonds": 0}, "structure_from_the_learned_potentials": {"cell_angstrom": [10.5, 10.5, 30.0], "elements": "O O O O O O Si O O O O Si O Si O O O O O O Si Si O O O Si O O Si Si O O Si O O O Si Si O O O Si O Si O Si O O O O O Si Si Si O O Si Si O Si O Si O Si O O O Si O O O Si O Hf Hf O O Hf O Hf Hf O O Hf O O Hf O O O O O Hf Hf Hf O O O O O O Hf O Hf O O O Hf O Hf O Hf Hf Hf O O Hf O O O O O O Hf O O O O O O O O Hf O O O Hf Hf O O Hf Hf O O O V V Ca O O O V O O O O V O O O V V O Ca O O O O O", "tags": "0111001010010010101010111001010000101100101101000110011100100100110111011222112211222222211111112221222212221112211111212111122211211221212221111111111111111111111111111", "positions_angstrom": [[5.513, 0.102, 5.708], [9.678, 0.706, 10.002], [0.068, 6.063, 12.415], [6.496, 7.374, 10.437], [1.048, 9.253, 6.471], [4.401, 6.578, 8.596], [4.32, 3.509, 9.824], [0.268, 1.223, 5.667], [5.516, 0.966, 12.78], [9.171, 1.807, 7.653], [7.974, 6.078, 5.538], [4.225, 1.912, 12.388], [6.774, 4.021, 6.517], [9.333, 6.546, 8.28], [8.084, 0.821, 12.123], [2.059, 8.61, 8.785], [8.752, 9.066, 11.059], [5.366, 3.629, 8.598], [9.354, 6.416, 9.922], [2.837, 3.448, 9.158], [5.179, 7.677, 9.532], [8.251, 4.642, 6.317], [4.495, 4.75, 10.884], [8.812, 4.335, 11.809], [4.213, 3.357, 13.11], [6.03, 10.327, 8.722], [4.247, 4.987, 6.554], [6.336, 0.23, 10.246], [10.263, 1.562, 8.805], [2.504, 8.697, 10.318], [8.074, 7.434, 7.726], [4.642, 2.486, 6.299], [9.298, 1.867, 6.033], [9.106, 3.44, 5.595], [0.209, 0.259, 12.316], [2.879, 0.58, 6.207], [6.61, 0.234, 11.832], [1.533, 6.08, 11.729], [4.71, 0.629, 8.181], [7.489, 8.835, 5.612], [2.92, 1.042, 12.83], [4.408, 0.924, 6.591], [1.744, 7.582, 11.196], [1.66, 0.825, 11.811], [7.22, 0.104, 7.668], [4.195, 4.874, 12.49], [5.75, 8.758, 8.485], [9.016, 5.047, 7.706], [2.831, 7.26, 6.651], [1.518, 2.34, 11.218], [2.187, 10.203, 10.774], [1.318, 0.357, 6.587], [1.547, 7.996, 7.378], [1.474, 3.471, 10.041], [2.731, 5.571, 12.692], [1.39, 4.996, 10.533], [7.268, 7.373, 6.292], [4.265, 6.544, 6.974], [6.539, 9.159, 12.353], [5.257, 3.793, 6.986], [1.049, 0.831, 8.124], [7.501, 8.091, 11.511], [5.643, 7.14, 6.332], [7.098, 10.354, 6.056], [4.434, 2.186, 10.79], [4.087, 8.385, 10.497], [0.276, 7.023, 7.66], [9.35, 0.053, 11.432], [1.336, 7.578, 17.686], [0.191, 3.075, 9.189], [8.124, 0.929, 5.395], [9.18, 5.817, 11.461], [9.38, 3.155, 17.108], [0.333, 1.833, 24.175], [0.333, 7.088, 24.173], [5.586, 2.986, 24.596], [2.121, 9.904, 20.914], [5.546, 3.384, 19.328], [9.087, 8.238, 24.598], [9.084, 9.673, 23.069], [0.476, 0.823, 20.483], [9.136, 10.399, 20.803], [2.078, 8.236, 24.599], [7.333, 7.09, 24.178], [7.332, 0.584, 22.588], [3.832, 0.584, 22.586], [2.083, 4.422, 23.076], [5.584, 8.237, 24.605], [9.084, 5.796, 24.546], [5.371, 4.529, 20.944], [5.796, 7.061, 20.826], [2.087, 7.144, 20.525], [9.202, 9.106, 18.812], [2.101, 8.612, 19.138], [7.18, 0.614, 20.519], [10.011, 7.702, 19.914], [7.336, 3.31, 22.782], [3.833, 5.835, 22.591], [0.336, 5.827, 22.593], [5.805, 10.145, 17.014], [0.335, 3.301, 22.784], [3.832, 7.086, 24.177], [5.58, 0.546, 24.543], [2.082, 9.671, 23.068], [3.862, 2.109, 18.754], [0.333, 8.551, 22.775], [2.086, 5.794, 24.548], [5.585, 4.426, 23.072], [0.516, 10.064, 18.878], [3.777, 0.718, 20.472], [6.931, 4.419, 18.297], [5.583, 9.674, 23.074], [9.087, 4.424, 23.075], [7.266, 5.992, 17.093], [8.995, 5.745, 18.192], [7.406, 0.938, 15.332], [2.079, 3.407, 19.164], [5.394, 9.795, 20.853], [2.081, 2.983, 24.604], [8.954, 8.119, 17.028], [3.834, 3.309, 22.787], [7.284, 9.306, 19.508], [2.097, 4.665, 20.941], [3.844, 5.964, 20.48], [6.445, 7.358, 18.258], [9.082, 0.543, 24.542], [3.834, 8.558, 22.788], [0.332, 0.577, 22.59], [6.858, 7.45, 15.237], [0.015, 2.516, 19.584], [7.332, 5.836, 22.594], [9.303, 4.688, 20.852], [0.073, 6.225, 16.989], [9.084, 2.985, 24.601], [5.581, 5.795, 24.546], [0.112, 7.494, 15.146], [7.334, 1.84, 24.171], [0.344, 5.99, 20.485], [7.332, 8.558, 22.787], [2.082, 0.541, 24.54], [3.832, 1.836, 24.172], [8.942, 3.791, 19.051], [5.47, 1.791, 20.665], [0.772, 4.984, 18.696], [5.299, 5.759, 13.247], [4.356, 0.802, 17.453], [5.762, 8.155, 19.63], [6.059, 9.559, 14.704], [3.802, 4.627, 18.949], [5.903, 2.049, 17.49], [8.586, 9.087, 14.301], [0.396, 3.085, 16.284], [1.644, 2.561, 17.342], [2.212, 1.97, 20.655], [8.166, 6.856, 12.278], [0.761, 4.746, 15.821], [5.392, 6.599, 14.838], [8.737, 5.86, 15.585], [4.062, 7.777, 19.217], [3.512, 10.183, 18.604], [7.107, 0.878, 16.922], [8.985, 7.809, 15.228], [8.411, 0.433, 17.907], [9.616, 4.304, 13.9], [0.141, 2.398, 14.811], [3.609, 0.911, 16.076], [5.425, 5.505, 16.135], [7.625, 2.42, 19.738], [4.33, 7.838, 14.893]]}, "structure_after_r2SCAN": {"cell_angstrom": [10.5, 10.5, 30.0], "elements": "O O O O O O Si O O O O Si O Si O O O O O O Si Si O O O Si O O Si Si O O Si O O O Si Si O O O Si O Si O Si O O O O O Si Si Si O O Si Si O Si O Si O Si O O O Si O O O Si O Hf Hf O O Hf O Hf Hf O O Hf O O Hf O O O O O Hf Hf Hf O O O O O O Hf O Hf O O O Hf O Hf O Hf Hf Hf O O Hf O O O O O O Hf O O O O O O O O Hf O O O Hf Hf O O Hf Hf O O O V V Ca O O O V O O O O V O O O V V O Ca O O O O O", "tags": "0111001010010010101010111001010000101100101101000110011100100100110111011222112211222222211111112221222212221112211111212111122211211221212221111111111111111111111111111", "positions_angstrom": [[5.513, 0.102, 5.708], [9.681, 0.696, 9.996], [0.05, 6.056, 12.398], [6.498, 7.365, 10.428], [1.048, 9.253, 6.471], [4.401, 6.578, 8.596], [4.319, 3.508, 9.824], [0.268, 1.223, 5.667], [5.522, 0.964, 12.764], [9.171, 1.807, 7.653], [7.974, 6.078, 5.538], [4.23, 1.908, 12.38], [6.774, 4.021, 6.517], [9.333, 6.546, 8.28], [8.095, 0.817, 12.112], [2.059, 8.61, 8.785], [8.763, 9.057, 11.058], [5.366, 3.629, 8.598], [9.35, 6.423, 9.916], [2.837, 3.448, 9.158], [5.178, 7.677, 9.532], [8.251, 4.642, 6.317], [4.476, 4.751, 10.883], [8.798, 4.326, 11.775], [4.202, 3.35, 13.105], [6.03, 10.327, 8.722], [4.247, 4.987, 6.554], [6.347, 0.235, 10.237], [10.263, 1.562, 8.805], [2.503, 8.688, 10.319], [8.074, 7.434, 7.726], [4.642, 2.486, 6.299], [9.298, 1.867, 6.033], [9.106, 3.44, 5.595], [0.217, 0.249, 12.309], [2.879, 0.58, 6.207], [6.62, 0.236, 11.821], [1.518, 6.071, 11.725], [4.71, 0.629, 8.181], [7.489, 8.835, 5.612], [2.93, 1.031, 12.819], [4.408, 0.924, 6.591], [1.741, 7.57, 11.191], [1.668, 0.817, 11.809], [7.22, 0.104, 7.668], [4.174, 4.864, 12.486], [5.75, 8.758, 8.485], [9.016, 5.047, 7.706], [2.831, 7.26, 6.651], [1.521, 2.329, 11.212], [2.189, 10.194, 10.772], [1.318, 0.357, 6.587], [1.547, 7.996, 7.378], [1.474, 3.464, 10.038], [2.706, 5.55, 12.694], [1.382, 4.987, 10.531], [7.268, 7.373, 6.292], [4.265, 6.544, 6.974], [6.537, 9.158, 12.328], [5.257, 3.793, 6.986], [1.049, 0.831, 8.124], [7.504, 8.087, 11.498], [5.643, 7.14, 6.332], [7.098, 10.354, 6.056], [4.437, 2.185, 10.784], [4.087, 8.38, 10.499], [0.276, 7.023, 7.66], [9.36, 0.045, 11.43], [1.335, 7.539, 17.612], [0.188, 3.073, 9.19], [8.124, 0.929, 5.395], [9.165, 5.81, 11.447], [9.388, 3.101, 17.003], [0.325, 1.793, 24.097], [0.326, 7.048, 24.096], [5.578, 2.946, 24.519], [2.124, 9.861, 20.83], [5.542, 3.348, 19.253], [9.08, 8.197, 24.52], [9.077, 9.633, 22.992], [0.473, 0.77, 20.404], [9.131, 10.358, 20.709], [2.071, 8.195, 24.522], [7.325, 7.049, 24.1], [7.325, 0.544, 22.511], [3.825, 0.543, 22.509], [2.076, 4.382, 22.999], [5.576, 8.197, 24.528], [9.076, 5.755, 24.469], [5.366, 4.501, 20.856], [5.796, 7.046, 20.781], [2.072, 7.107, 20.422], [9.192, 9.063, 18.735], [2.117, 8.578, 19.051], [7.168, 0.579, 20.462], [9.953, 7.63, 19.83], [7.329, 3.27, 22.704], [3.826, 5.795, 22.514], [0.329, 5.786, 22.516], [5.832, 10.107, 16.94], [0.327, 3.26, 22.706], [3.825, 7.046, 24.1], [5.573, 0.506, 24.466], [2.075, 9.631, 22.99], [3.876, 2.075, 18.672], [0.326, 8.51, 22.697], [2.079, 5.753, 24.47], [5.577, 4.386, 22.994], [0.517, 10.002, 18.809], [3.782, 0.686, 20.399], [6.932, 4.351, 18.198], [5.575, 9.634, 22.996], [9.08, 4.384, 22.998], [7.267, 5.951, 17.041], [8.994, 5.671, 18.108], [7.354, 0.914, 15.214], [2.079, 3.364, 19.082], [5.38, 9.75, 20.778], [2.074, 2.942, 24.527], [8.954, 8.022, 16.967], [3.826, 3.269, 22.71], [7.269, 9.303, 19.416], [2.09, 4.628, 20.86], [3.834, 5.926, 20.404], [6.481, 7.313, 18.219], [9.075, 0.503, 24.464], [3.827, 8.517, 22.711], [0.325, 0.536, 22.512], [6.823, 7.406, 15.187], [0.017, 2.459, 19.49], [7.325, 5.796, 22.516], [9.301, 4.626, 20.763], [0.078, 6.178, 16.93], [9.076, 2.945, 24.524], [5.574, 5.755, 24.468], [0.104, 7.455, 15.067], [7.326, 1.8, 24.093], [0.333, 5.947, 20.417], [7.325, 8.517, 22.709], [2.074, 0.501, 24.462], [3.825, 1.796, 24.095], [8.946, 3.726, 18.969], [5.467, 1.76, 20.606], [0.773, 4.947, 18.621], [5.263, 5.763, 13.248], [4.396, 0.768, 17.379], [5.766, 8.125, 19.573], [6.02, 9.525, 14.661], [3.792, 4.597, 18.871], [5.926, 2.003, 17.422], [8.562, 9.04, 14.249], [0.412, 3.034, 16.197], [1.668, 2.523, 17.251], [2.209, 1.923, 20.56], [8.156, 6.848, 12.267], [0.736, 4.706, 15.725], [5.332, 6.594, 14.845], [8.718, 5.818, 15.498], [4.075, 7.726, 19.141], [3.536, 10.143, 18.512], [7.131, 0.844, 16.823], [8.977, 7.755, 15.165], [8.475, 0.357, 17.726], [9.585, 4.274, 13.882], [0.171, 2.343, 14.723], [3.67, 0.895, 15.992], [5.36, 5.516, 16.149], [7.632, 2.344, 19.635], [4.29, 7.854, 14.91]]}, "run_times": ["melt and quench of 2 cells with the learned potential PET-MAD, 64 runs (169 atoms): 3,159 to 12,857 s each on 4 vCPUs (AMD EPYC, Intel Xeon).", "r²SCAN relaxation, 128 runs (169 atoms): 112 to 1,063 s each on 16 vCPUs (AMD EPYC, Intel Xeon).", "HSE06 single point, 4 runs (169 atoms): 953 to 1,256 s each on 16 vCPUs (AMD EPYC, Intel Xeon)."]}